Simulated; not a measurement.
{"formula": "La2Cu3AuGa4", "space_group": "P-4m2", "property": "Mössbauer parameters", "of": {"nucleus": "197Au"}, "method": {"name": "r²SCAN", "program": "dft", "known_error": "Those of linear gold(I) were 11 to 38% too small, and those of square-planar gold(III) up to 1.9 mm/s off, most of all where the measured one is near zero."}, "notes": ["Spin–orbit coupling is left out, which can move the gradients at and beside Au. In our tests it moved some heavy elements' by next to nothing, and Bi's in Bi₂Se₃ by over half.", "The line was fitted to shifts from −1.47 to +2.45 mm/s, so one outside that range may be further off."], "structure": {"cell": {"a": 4.308, "c": 10.195}, "sites": [["La", "2g", 0, 0.5, 0.2536], ["Cu", "1a", 0, 0, 0], ["Cu", "2g", 0, 0.5, 0.6239], ["Au", "1b", 0.5, 0.5, 0], ["Ga", "1c", 0.5, 0.5, 0.5], ["Ga", "1d", 0, 0, 0.5], ["Ga", "2g", 0, 0.5, 0.863]], "relaxed_in": "r²SCAN", "starting_structure": "a calculated one from the Alexandria database"}, "values": {"sites": {"Au": {"isomer_shift_mm_per_s": null, "quadrupole_splitting_mm_per_s": -0.59, "Vzz_1e21_V_per_m2": -5.59, "asymmetry": 0, "Vzz_axis": "along c"}}}, "ground_state": {"method": "r²SCAN", "program": "dft", "energy_above_hull_meV_per_atom": 35, "magnetic_order": "none"}, "notes_on_the_results": {"notes": ["The parameters are for atoms at rest. Velocities are for the γ ray of 77.3 keV. The splitting has the sign of eQVzz, for the ground level's tabulated quadrupole moment Q of +547 mb (Stone, IAEA, INDC(NDS)-0833, 2021).", "At Au the isomer shift comes out as +3.97 mm/s.", "By Löwdin's projections in the DFT code, Au's d orbitals hold 9.55 electrons, and dxy + dx²−y² − (dxz + dyz)/2 − dz² is +0.02, with z along the axis of Vzz. These counts move charge from anions to cations, so they compare only between sites with like neighbours, and to about 0.03 electron. A positive imbalance makes Vzz more positive, but uneven p orbitals, which aren't counted, often outweigh it.", "The isomer shift is against a source in Pt, from the density at the nucleus by a straight line that is fitted to the measured shifts of 12 sites. It misses those by nearly a fifth of their range, so the shift isn't given as a value."]}, "run_times": {"this_property": ["r²SCAN single point with electric field gradients (10 atoms, 2,048 k-points): 5.4 min on 4 vCPUs (Intel Xeon).", "r²SCAN single point with electric field gradients on a coarser k-mesh as a check (10 atoms, 968 k-points): 69 s on 4 vCPUs (Intel Xeon).", "r²SCAN single point (10 atoms, 486 k-points): 61 s on 4 vCPUs (AMD EPYC).", "Together these used 30 vCPU-minutes."]}}